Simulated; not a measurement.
{"formula": "YbTa2B6", "space_group": "P6/mmm", "property": "optical response and colour of a metal", "method": {"name": "r²SCAN", "program": "dft", "known_error": "In our tests on 21 metals, its reflectance near 633 nm missed the measured one by 4 percentage points in the median, but by 19 to 28 in copper, TiN and AuAl₂, and in an earlier test by 38 in VN."}, "notes": ["The spectrum is that of independent particles, without local fields or spin–orbit coupling. The free electrons' damping isn't calculated, but taken as 0.1 eV. The transitions between bands are smeared by 0.1 eV, and their lifetimes, which would smooth peaks and dips, are left out.", "A reflectance is a flat surface's at normal incidence, and the colour is that of its mirror reflection in daylight. They and ε are means over polarisations. The film is free-standing and has that mean ε, and the sunlight is AM1.5G. The sphere is far smaller than the wavelength, and a value for a range is a mean over photon energy.", "Correlation, which makes the electrons of a narrow f band heavier, is left out, so the real plasma energies are probably lower. r²SCAN misplaces the f levels of Yb, so the transitions from or to them are unreliable.", "The lowest plasmon is taken as the first energy at which ε₁ rises through zero with an ε₂ under 2, or under 5 if that zero is sharp. The strongest peak of energy loss can lie far higher. Over 8 eV ε₁ often grazes zero, so the plasmon can be many eV wide, and another zero could have counted. Its energy hasn't been tested against measurement.", "The remaining notes are on the crystal's structure and ground state.", "r²SCAN binds trivalent Yb too weakly, by about 0.6 eV for each Yb atom beyond its usual error, and divalent YbCl₂ by 0.4, in our tests against measurement. It also puts Yb's filled 4f levels too high, which narrows the gap of a compound of divalent Yb or closes it."], "caution": "The crystal's structure or ground state is in some doubt; see the notes after the results.", "values": {"unscreened_plasma_energy_of_free_electrons_eV": 3.13, "least_unscreened_plasma_energy_over_polarisations_eV": 2.53, "polarisation_of_plasmon_and_onset": "across c", "lowest_plasmon_eV": 21.8, "interband_onset_eV": null, "reflectance_percent": {"450 nm": 51, "550 nm": 50, "633 nm": 53, "650 nm": 54}, "permittivity_at_633_nm": {"ε1": 0.82, "ε2": 20}, "interband_ε2": {"0.5 eV": 82, "0.75 eV": 56, "1 eV": 47, "1.25 eV": 35, "1.5 eV": 24, "2 eV": 19, "3 eV": 18, "5 eV": 9.4}, "colour_CIELAB": {"L*": 76, "a*": 2, "b*": 0, "C*": 2}, "sunlight_absorbed_by_an_opaque_piece_percent": 41, "daylight_through_a_10_nm_film_percent": 24, "width_of_hyperbolic_range_eV": 0.0, "absorption_of_a_small_sphere_in_water_um2_per_um3": {"400 to 700 nm": 13, "700 to 1350 nm": 4.9}, "mean_interband_ε2_from_800_to_2500_nm": 46}, "structure": {"cell": {"a": 3.109, "c": 10.451}, "sites": [["Yb", "1a", 0, 0, 0], ["Ta", "2e", 0, 0, 0.3451], ["B", "2d", "1/3", "2/3", 0.5], ["B", "4h", "1/3", "2/3", 0.1836]], "relaxed_in": "r²SCAN", "starting_structure": "a guess, made by putting other elements into another crystal's structure, and relaxing or resizing it with learned potentials"}, "ground_state": {"method": "r²SCAN", "program": "dft", "energy_above_hull_meV_per_atom": 0, "magnetic_order": "none"}, "notes_on_the_results": {"notes": ["The free electrons' plasma energy is 3.13 eV (3.4 across c and 2.5 along c). The plasmon is given for light polarised across c, where the crystal conducts best. That polarisation's ε₁ first rises through zero at 2.00 eV, but with an ε₂ of 17 that is too damped to count as a plasmon. The lowest zero that is sharp, or has little loss, is the plasmon at 21.80 eV.", "For light polarised across c, the ε₂ of the transitions between bands is already over 1 at 0.3 eV, the lowest energy that is looked at, so no onset is given. A clear window, in which it stays under 1 just above the plasmon, is looked for only where the plasmon lies under 5 eV.", "At 633 nm, by axis, ε is −0.45 + 18i across c and 3.4 + 25i along c. Depending on the polarisation, it reflects 52% across c and 55% along c, a contrast of 3 points.", "The absorption of a small sphere of it in water has no strong, clear peak between 0.5 and 5 eV, but rises to 50 μm² per μm³ by 5 eV. The sphere's plasmon needs ε₁ near −3.5 and a small ε₂.", "From 7.15 eV to 8 eV, the highest that is looked at, ε₁ is negative for one polarisation and positive for another, and that is the widest of several such stretches. But to count as hyperbolic it has to be larger in size than ε₂ in both, and no such range is 0.05 eV wide. Within that stretch it comes nearest at 7.63 eV, where ε is 1.3 + 7.2i across c and −1.2 + 7.0i along c.", "The remaining notes are on the crystal's structure and ground state.", "Spin–orbit coupling takes the ground state's density of states at the Fermi level from 0.28 to 0.67 per eV per atom. So large a change may come from a sharp peak, and is then unreliable."]}, "run_times": {"this_property": ["r²SCAN single point with independent-particle optics (9 atoms, 980 k-points, 81 bands, k·p interpolation between the k-points): 98 s on 4 vCPUs (Intel Xeon)."]}}